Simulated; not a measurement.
{"material": "amorphous Si₈₁N₁₉ at 2.289 g/cm³", "nominal_atomic_percent": {"N": 19.0, "Si": 81.0}, "how_its_cells_were_made": "Learned potentials (NEPs) cooled 6 melts of about 100 atoms (starting temperature 2700 to 3300 K) at 4.8 to 82 K/ps, at the stated density. Of several coolings of each, the amorphous one of lowest energy was annealed by the learned potential PET-MAD. The amorphous ones were 5 from NEP89 and 1 from the NEP fitted to PBEsol. VASP, in r²SCAN+rVV10 without spin, then relaxed each glass's atoms at 0 K. Springs hindered gas molecules from forming while it was hot. The density is an input. So fast a quench leaves far more dangling bonds than a real film has, and the composition may really crystallise or unmix.", "cell": "Number 2 of 6. One cell's values scatter about the glass's.", "atoms_in_the_cell": {"N": 18, "Si": 79}, "structure": {"method": "A learned potential's quench, last relaxed in r²SCAN+rVV10 by our DFT code.", "cubic_cell_side_angstrom": 12.147, "positions_angstrom": {"N": [[6.66, 5.82, 7.48], [6.93, 7.07, 11.54], [9.51, 11.19, 0.3], [11.39, 0.6, 11.34], [7.61, 9.91, 10.98], [7.58, 7.96, 9.02], [9.48, 6.42, 7.63], [5.94, 11.68, 9.61], [8.08, 10.65, 8.15], [8.82, 0.32, 10.02], [6.91, 11.02, 1.44], [5.87, 8.38, 1.62], [5.8, 9.51, 7.58], [8.0, 8.24, 6.22], [8.14, 5.15, 9.78], [5.12, 9.02, 10.17], [8.54, 8.61, 1.13], [10.63, 7.36, 5.2]], "Si": [[0.16, 4.93, 6.8], [1.45, 6.91, 1.64], [10.64, 4.13, 1.57], [2.18, 11.89, 1.01], [0.49, 9.69, 11.14], [3.68, 1.34, 1.95], [3.41, 5.87, 8.51], [10.21, 8.32, 1.57], [1.86, 7.1, 9.87], [7.98, 6.36, 8.53], [5.08, 0.98, 10.15], [5.39, 10.06, 1.32], [7.98, 12.06, 7.05], [2.19, 8.21, 11.94], [0.14, 0.79, 0.58], [3.2, 11.27, 7.64], [6.77, 8.44, 10.46], [6.19, 1.55, 6.88], [7.05, 5.4, 2.35], [9.73, 0.53, 11.49], [5.06, 6.42, 6.84], [11.41, 3.06, 5.7], [9.04, 2.58, 0.55], [4.85, 5.81, 3.16], [1.1, 3.65, 11.0], [9.28, 1.32, 8.6], [8.14, 3.51, 9.01], [6.58, 3.26, 5.06], [1.19, 2.31, 9.04], [1.09, 8.45, 3.5], [1.22, 9.94, 7.09], [6.9, 8.91, 4.95], [1.29, 2.48, 4.54], [7.99, 11.01, 4.81], [9.12, 6.92, 5.98], [11.11, 6.45, 8.39], [4.12, 9.57, 11.52], [1.96, 10.6, 2.97], [11.05, 10.45, 0.74], [2.13, 4.04, 7.72], [4.87, 8.83, 6.24], [2.12, 8.2, 5.71], [9.1, 1.45, 2.62], [3.12, 2.96, 5.89], [5.9, 2.81, 8.98], [0.81, 0.18, 4.21], [10.88, 8.51, 3.85], [7.17, 12.1, 2.88], [7.65, 11.2, 9.77], [8.13, 10.2, 0.46], [12.14, 5.78, 10.58], [4.92, 0.31, 3.74], [0.42, 3.01, 1.01], [6.86, 5.39, 10.99], [11.04, 12.11, 2.75], [4.82, 4.76, 9.96], [6.95, 3.71, 0.59], [11.9, 11.55, 6.19], [11.41, 6.33, 0.75], [4.24, 10.24, 3.34], [11.47, 1.42, 7.55], [5.42, 8.14, 3.28], [0.31, 8.59, 8.88], [7.06, 4.2, 7.07], [8.26, 4.97, 4.44], [10.31, 10.68, 4.57], [3.09, 5.17, 1.69], [2.18, 3.15, 2.49], [2.4, 11.08, 10.97], [4.19, 0.8, 6.02], [4.95, 2.25, 0.17], [5.02, 10.28, 8.9], [2.81, 0.63, 9.41], [9.92, 3.41, 3.81], [3.42, 4.02, 11.68], [4.65, 4.67, 5.22], [7.22, 7.46, 1.07], [0.09, 7.0, 5.85], [7.46, 9.07, 7.69]]}}, "density": {"method": "It's an input.", "g_per_cm3": 2.29}, "pressure": {"method": "The static pressure at that density, in r²SCAN+rVV10 by our DFT code.", "known_error": "It was within 1.5 GPa of VASP's in 19 films. It depends on the quench, and isn't a prediction of a deposited film's stress.", "gpa": -3.9}, "thermal_conductivity": {"method": "Calculated by the harmonic theory of Allen and Feldman, in r²SCAN+rVV10 without spin, by our plane-wave PAW DFT code. That relaxed the cell's atoms again at its volume, to 0.003 eV/Å, and found its force constants by perturbation theory, at 500 eV and the k-point (¼, ¼, ¼). They were interpolated to 4×4×4 wavevectors. The long-ranged forces of the Born charges are left out in this cell, where the filled and empty levels at that k-point, which may be a defect's, lie within 0.5 eV, and the levels there are smeared by 0.05 eV. A mode's diffusivity sums its couplings to the others by the heat flux, and we gave that sum's delta function a Gaussian's standard deviation of 1.2 meV, which is four spacings of the lower half of the modes. The modes have Bose–Einstein statistics, and the structure is frozen at every temperature. Anharmonicity, the long free paths of sound waves, any electrons' heat and a film's interfaces are left out.", "known_error": "It failed its check, and can read far too low. For 17 films of silicon nitride, silicon and carbon at room temperature, it gave a median 0.7 of the measured value, and 0.4 to 1.0 for eight in ten. It told them apart no better than one constant does. Hydrogenated silicon came out at a third of the measured value, and a bulk diamond-like carbon at under a tenth. Three carbon films read 0.8 to 1.5 at room temperature, and 0.4 to 0.9 at 100 K.", "cautions": ["Some of these results are doubtful; see the notes after them."], "at_300_k_w_per_m_k": 0.711, "along_x_y_and_z_at_300_k_w_per_m_k": [0.628, 0.761, 0.742], "by_temperature_w_per_m_k": {"100 K": 0.408, "150 K": 0.549, "200 K": 0.631, "250 K": 0.68, "300 K": 0.711, "400 K": 0.745, "500 K": 0.762, "600 K": 0.772}, "notes_on_the_results": {"cautions": ["In this cell, halving or doubling the Gaussian changes the value at 100 K by 15%."]}}, "run_times": ["r²SCAN+rVV10 relaxation, perturbation theory and Allen–Feldman sums in our DFT code (97 atoms): 621 s on 16 vCPUs (AMD EPYC)."]}